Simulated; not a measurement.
{"formula": "Rb3Ac3NpS8", "space_group": "R-3m", "property": "refractive index and optical absorption", "method": {"name": "r²SCAN+rVV10 by independent particles, moved to HSE06's gap, without excitons, local fields, phonons or spin–orbit coupling", "program": "dft", "known_error": "We have no test on magnets, and in our tests on 54 other crystals with direct gaps over 1.2 eV, it missed the refractive index measured below the gap by 3% on average."}, "notes": ["In a magnet one shift for all transitions is crude, and those within an ion's own shell, which colour many such crystals, are missing. With Np, spin–orbit coupling could lower the edge by anything from almost nothing to about 1.2 eV, and no value from this spectrum is corrected for that. If p, d or f levels of Np form a band edge, spin–orbit coupling mixes them, which can brighten a weak or forbidden transition, though not one that parity forbids, and can shrink the spread between polarisations. r²SCAN+rVV10 misplaces the f levels of Np, so the transitions from or to them are unreliable.", "Spin–orbit coupling, which is left out, splits a partly filled f shell, and may change the gap and this spectrum markedly.", "The onsets share the error of HSE06's gap. We have no test on such magnets, and in our tests on four magnetic dioxides of actinides HSE06 missed the measured gap by 0.3 eV on average.", "Coordinates of k are in the reciprocal axes of the conventional cell.", "The remaining notes are on the crystal's structure and ground state.", "A partly filled 5f shell has several states in r²SCAN, and a calculation can end in one that is up to 0.1 eV per atom above the lowest, with another gap and another ranking of the magnetic orders.", "The ground state's moments on neptunium are the spins alone, without the orbital moments that spin–orbit coupling brings. The real moments on neptunium, and their order, may be quite different, or they may vanish.", "r²SCAN puts the filled 5f levels of neptunium too high and the empty ones too low, so the real gap may be much wider than r²SCAN's.", "With spin–orbit coupling a gap in r²SCAN+rVV10 is usually too narrow, so it needn't be nearer the real one than the gap without.", "r²SCAN+rVV10 can choose the wrong magnetic order, or give one to a crystal that really has none."], "caution": "Some of these results are doubtful; see the notes after them.", "values": {"refractive_index_at_long_wavelengths": 2.0, "electronic_permittivity": 4.01, "refractive_index_at_589_nm": 2.07, "refractive_index_at_589_nm_by_polarisation": {"across c": 2.12, "along c": 1.98}, "birefringence_at_long_wavelengths": 0.118, "birefringence_at_589_nm": 0.141, "abbe_number": 19, "onset_of_direct_absorption_at_1_per_μm_eV": 3.06, "onset_above_band_gap_eV": 0.35, "onset_of_direct_absorption_at_10_per_μm_eV": 4.11, "direct_absorption_at_589_nm_per_μm": 0, "efficiency_of_an_ideal_solar_cell_0.5_μm_thick_by_direct_absorption_percent": 2.2}, "structure": {"cell": {"a": 8.684, "c": 23.098}, "sites": [["Rb", "9d", 0.5, 0, 0.5], ["Ac", "9e", 0.5, 0, 0], ["Np", "3a", 0, 0, 0], ["S", "6c", 0, 0, 0.2642], ["S", "18h", 0.1531, 0.8469, 0.0642]], "relaxed_in": "r²SCAN+rVV10", "starting_structure": "a calculated one from the Alexandria database"}, "ground_state": {"method": "r²SCAN+rVV10", "program": "dft", "energy_above_hull_meV_per_atom": 44, "magnetic_order": "ferromagnetic", "kind_of_order_is_decided_in_this_method": false}, "notes_on_the_results": {"notes": ["Every transition is moved up by 1.41 eV, which makes the least direct gap 2.96 eV, as in HSE06. The band gap in HSE06 is 2.71 eV, and without phonons nothing is absorbed between the two.", "The transition across r²SCAN+rVV10's least direct gap, at the zone-boundary point k = (0, 0.5, 1), is forbidden or nearly so: its Kane energy 2|p|²/m is under 0.01 eV. The first transition at that point whose mean Kane energy is 1 eV or more lies 2.20 eV higher.", "Some polarisation reaches 1 per μm at 3.05 eV, but from 3.16 to 3.52 eV none does, and only at 3.56 eV do they all. By axis, it is first reached at 3.05 eV across c and 3.52 eV along c. In between, the strongest absorption falls back to 0.15 per μm, at 3.47 eV.", "Up to 10 eV, the mean ε₂, smoothed by 0.1 eV, has peaks of 4.3 at 5.9 eV and 6.1 at 8.5 eV.", "Sunlight (AM1.5G) offers 3.9 mA/cm² above the band gap of 2.71 eV, of which a film 500 nm thick on a mirror, with no reflection at its front, absorbs 1.0 by direct transitions. With only the radiative loss of a perfect absorber with that gap, a film's efficiency would be 2.2%.", "A weaker band lies below the main absorption, and the onset at 1 per μm may be either's.", "The remaining notes are on the crystal's structure and ground state.", "The magnetic order is undecided, since the lowest states are too close to rank with confidence."]}, "run_times": {"this_property": ["HSE06 single point with band energies, 2 runs (15 atoms, 16 k-points, bands at 4 k-points, spin-polarised): 4.5 to 5.2 min each on 32 vCPUs (Intel Xeon).", "PBEsol+U single point, 2 runs (15 atoms, 9 k-points, spin-polarised): 25 to 31 s each on 4 vCPUs (Intel Xeon).", "PBEsol+U search for the lowest filling of the orbitals (15 atoms, 9 k-points, spin-polarised, light settings): 1.9 min on 4 vCPUs (Intel Xeon).", "r²SCAN+rVV10 single point with independent-particle optics, 2 runs (15 atoms, 98 k-points, spin-polarised): 1.7 min (1 k-point for the optics, 78 empty bands) and 9.1 min (135 empty bands, k·p interpolation between the k-points) on 16 vCPUs (Intel Xeon).", "Together these used 8.2 vCPU-hours."]}}